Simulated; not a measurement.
{"series": "surface segregation, as the strain changes (dopant: C; crystal: Si; face: (001)-2×1; cover: H)", "what_changes": "the strain", "about": "These values are gathered from the members' own records, and the series may have further members that aren't given here. A pair of members is compared in the methods that have both. The methods disagree on it if two put it in opposite orders, each by more than any stated margin, and it's otherwise too close to tell if one is within that margin. Signs are counted likewise. A percentage is null where the mean size is within the margin. Agreement between methods doesn't show that they're right.", "quantities": [{"quantity": "the segregation energy from a deep layer to the lowest site in the outermost layer of the atoms that it replaces, with any cover left in place, in eV", "methods_and_checks": ["Plane-wave PAW DFT on slabs in the DFT code, with no zero-point terms. The structures were relaxed with r²SCAN+rVV10, and any other method is a single point on those. This sort of step missed our check against measurements. Against 6 measured segregation enthalpies on Si(001) and Ge(001), r²SCAN+rVV10 was off by 0.29 eV on average (53% of their mean size), and too low in 4. On the same structures the error was 0.30 eV (53%) in HSE06-D3(BJ), 0.26 eV (47%) in rev-vdW-DF2, 0.28 eV (51%) in RPBE. Of 9 differences over 0.3 eV between those cases, r²SCAN+rVV10 had the right sign in 8, and was off by 0.39 eV (72%) on average. The references are all one laboratory's, from growth that may not have reached equilibrium, and no compound was checked. RPBE has no dispersion term, so can put a state that dispersion binds, as it does a large adsorbed molecule, far too high. The methods' agreement is therefore also counted without it. "], "members": [{"member": "strained by −3.0% in its plane", "r²SCAN+rVV10": -0.75, "HSE06-D3(BJ)": -0.82, "rev-vdW-DF2": -0.67, "RPBE": -0.77}, {"member": "strained by −1.5% in its plane", "r²SCAN+rVV10": -0.85, "HSE06-D3(BJ)": -0.92, "rev-vdW-DF2": -0.77, "RPBE": -0.87, "ωB97M-V": -0.79}, {"member": "none", "r²SCAN+rVV10": -0.94, "HSE06-D3(BJ)": -1.01, "rev-vdW-DF2": -0.85, "RPBE": -0.96, "ωB97M-V": -0.87}, {"member": "strained by +1.5% in its plane", "r²SCAN+rVV10": -1.02, "HSE06-D3(BJ)": -1.09, "rev-vdW-DF2": -0.93, "RPBE": -1.04, "ωB97M-V": -0.95}, {"member": "strained by +3.0% in its plane", "r²SCAN+rVV10": -1.09, "HSE06-D3(BJ)": -1.17, "rev-vdW-DF2": -0.99, "RPBE": -1.11}], "agreement": {"margin": 0.03, "all methods but RPBE": {"on_each_member's_sign": {"agree": 5, "disagree": 0}, "on_each_pair's_order": {"agree": 10, "disagree": 0}}, "all methods": {"on_each_member's_sign": {"agree": 5, "disagree": 0}, "on_each_pair's_order": {"agree": 10, "disagree": 0}}, "HSE06-D3(BJ) against r²SCAN+rVV10": {"on_each_member's_sign": {"agree": 5, "disagree": 0}, "on_each_pair's_order": {"agree": 10, "disagree": 0}, "mean_difference": -0.072, "mean_absolute_difference_as_percent_of_the_mean_size": 7.7, "mean_absolute_difference_in_changes_between_members_as_percent_of_their_mean_size": 2.4}, "rev-vdW-DF2 against r²SCAN+rVV10": {"on_each_member's_sign": {"agree": 5, "disagree": 0}, "on_each_pair's_order": {"agree": 10, "disagree": 0}, "mean_difference": 0.088, "mean_absolute_difference_as_percent_of_the_mean_size": 9.5, "mean_absolute_difference_in_changes_between_members_as_percent_of_their_mean_size": 5.9}, "ωB97M-V against r²SCAN+rVV10": {"on_each_member's_sign": {"agree": 3, "disagree": 0}, "on_each_pair's_order": {"agree": 3, "disagree": 0}, "mean_difference": 0.0667, "mean_absolute_difference_as_percent_of_the_mean_size": 7.1, "mean_absolute_difference_in_changes_between_members_as_percent_of_their_mean_size": 5.9}, "RPBE against r²SCAN+rVV10": {"on_each_member's_sign": {"agree": 5, "disagree": 0}, "on_each_pair's_order": {"agree": 10, "disagree": 0}, "mean_difference": -0.02, "mean_absolute_difference_as_percent_of_the_mean_size": 2.2, "mean_absolute_difference_in_changes_between_members_as_percent_of_their_mean_size": 0.0}}}, {"quantity": "the segregation energy from a deep layer to the lowest site in the second outermost layer of the atoms that it replaces, with any cover left in place, in eV", "methods_and_checks": ["Plane-wave PAW DFT on slabs in the DFT code, with no zero-point terms. The structures were relaxed with r²SCAN+rVV10, and any other method is a single point on those. This sort of step missed our check against measurements. Against 6 measured segregation enthalpies on Si(001) and Ge(001), r²SCAN+rVV10 was off by 0.29 eV on average (53% of their mean size), and too low in 4. On the same structures the error was 0.30 eV (53%) in HSE06-D3(BJ), 0.26 eV (47%) in rev-vdW-DF2, 0.28 eV (51%) in RPBE. Of 9 differences over 0.3 eV between those cases, r²SCAN+rVV10 had the right sign in 8, and was off by 0.39 eV (72%) on average. The references are all one laboratory's, from growth that may not have reached equilibrium, and no compound was checked. RPBE has no dispersion term, so can put a state that dispersion binds, as it does a large adsorbed molecule, far too high. The methods' agreement is therefore also counted without it. "], "members": [{"member": "strained by −3.0% in its plane", "r²SCAN+rVV10": -0.56, "HSE06-D3(BJ)": -0.57, "rev-vdW-DF2": -0.52, "RPBE": -0.54}, {"member": "strained by −1.5% in its plane", "r²SCAN+rVV10": -0.53, "HSE06-D3(BJ)": -0.54, "rev-vdW-DF2": -0.49, "RPBE": -0.52, "ωB97M-V": -0.52}, {"member": "none", "r²SCAN+rVV10": -0.49, "HSE06-D3(BJ)": -0.51, "rev-vdW-DF2": -0.46, "RPBE": -0.49, "ωB97M-V": -0.48}, {"member": "strained by +1.5% in its plane", "r²SCAN+rVV10": -0.45, "HSE06-D3(BJ)": -0.47, "rev-vdW-DF2": -0.43, "RPBE": -0.46, "ωB97M-V": -0.44}, {"member": "strained by +3.0% in its plane", "r²SCAN+rVV10": -0.41, "HSE06-D3(BJ)": -0.44, "rev-vdW-DF2": -0.39, "RPBE": -0.43}], "agreement": {"margin": 0.03, "all methods but RPBE": {"on_each_member's_sign": {"agree": 5, "disagree": 0}, "on_each_pair's_order": {"agree": 6, "disagree": 0, "too_close_to_tell": 4}}, "all methods": {"on_each_member's_sign": {"agree": 5, "disagree": 0}, "on_each_pair's_order": {"agree": 6, "disagree": 0, "too_close_to_tell": 4}}, "HSE06-D3(BJ) against r²SCAN+rVV10": {"on_each_member's_sign": {"agree": 5, "disagree": 0}, "on_each_pair's_order": {"agree": 7, "disagree": 0, "too_close_to_tell": 3}, "mean_difference": -0.018, "mean_absolute_difference_as_percent_of_the_mean_size": 3.7, "mean_absolute_difference_in_changes_between_members_as_percent_of_their_mean_size": 13.2}, "rev-vdW-DF2 against r²SCAN+rVV10": {"on_each_member's_sign": {"agree": 5, "disagree": 0}, "on_each_pair's_order": {"agree": 7, "disagree": 0, "too_close_to_tell": 3}, "mean_difference": 0.03, "mean_absolute_difference_as_percent_of_the_mean_size": 6.1, "mean_absolute_difference_in_changes_between_members_as_percent_of_their_mean_size": 15.8}, "ωB97M-V against r²SCAN+rVV10": {"on_each_member's_sign": {"agree": 3, "disagree": 0}, "on_each_pair's_order": {"agree": 3, "disagree": 0}, "mean_difference": 0.01, "mean_absolute_difference_as_percent_of_the_mean_size": 2.0, "mean_absolute_difference_in_changes_between_members_as_percent_of_their_mean_size": 0.0}, "RPBE against r²SCAN+rVV10": {"on_each_member's_sign": {"agree": 5, "disagree": 0}, "on_each_pair's_order": {"agree": 6, "disagree": 0, "too_close_to_tell": 4}, "mean_difference": 0.0, "mean_absolute_difference_as_percent_of_the_mean_size": 2.5, "mean_absolute_difference_in_changes_between_members_as_percent_of_their_mean_size": 26.3}}}]}